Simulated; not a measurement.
{"formula": "SrSb2F12", "space_group": "P-1", "property": "point defect", "of": {"defect": "Cr on Sb's site"}, "method": {"name": "r²SCAN+rVV10 supercell at one k-point, searched from several starting structures in PBEsol, relaxed in VASP, given its energies by single points in our DFT code, corrected for its size, and set against HSE06's band edges", "program": "VASP 6.6.1 for the supercells' structures, with our DFT code for their energies, our DFT code for the band edges and the permittivity, and pydefect 0.10.1 for the correction", "known_error": "Twenty-nine levels of Ti to Cu, nearly all in tetrahedral semiconductors, were 0.2 eV from measured ones on average, but both in gaps of over 3.5 eV were 0.8 too high; formation energies were 0.5 eV off for Schottky and Frenkel pairs, nearly all in halides, and a like calculation of neutral oxygen vacancies was 0.8 eV off. All those tests but the oxygen vacancies' had VASP's energies for the supercells, and not our DFT code's. The cells weren't relaxed again in our DFT code, which would usually change the energies only slightly. A capture's relaxation and emission peak are more sensitive to that."}, "notes": ["Charges from +1 to −3 were calculated, in a supercell of 60 atoms whose images lie 9.6 Å apart. There, at one mean-value k-point, away from Γ, VASP relaxed 34 defect structures with PBEsol, and then, with r²SCAN+rVV10, the best at each charge that the defect held. A relaxation stops, often at its first step in the second functional, once it is predicted to gain under 4 meV more in the first or 8 meV in the second, and that gain is counted. One that runs out of steps may have up to 50 meV left. The size correction (after Kumagai and Oba) uses a static permittivity of 5.1 to 7.5 by axis.", "The remaining notes are on the crystal's structure and ground state.", "The gap of a halide in r²SCAN+rVV10 is typically 25 to 35% too narrow, by our tests."], "caution": "Some of these results are doubtful; see the notes after them.", "structure": {"cell": {"a": 4.785, "b": 4.815, "c": 8.762, "alpha": 100.92, "beta": 91.37, "gamma": 97.77}, "sites": [["Sr", "1a", 0, 0, 0], ["Sb", "2i", 0.4113, 0.3062, 0.7246], ["F", "2i", 0.1704, 0.9541, 0.717], ["F", "2i", 0.1295, 0.4531, 0.8615], ["F", "2i", 0.2404, 0.4049, 0.555], ["F", "2i", 0.3559, 0.3358, 0.2115], ["F", "2i", 0.3041, 0.8594, 0.3832], ["F", "2i", 0.4425, 0.7946, 0.0872]], "relaxed_in": "r²SCAN+rVV10", "starting_structure": "a guess, made by putting other elements into another crystal's structure, and relaxing or resizing it with learned potentials"}, "values": {"host_band_gap_eV": 7.24, "stable_charges": [1, 0, -1, -2], "transition_levels": [{"charges": "+1/0", "above_valence_band_eV": 2.11, "below_conduction_band_eV": 5.13}, {"charges": "0/-1", "above_valence_band_eV": 4.07, "below_conduction_band_eV": 3.17}, {"charges": "-1/-2", "above_valence_band_eV": 6.63, "below_conduction_band_eV": 0.61}], "formation_energy_with_fermi_level_at_valence_band_top_eV": {"+1": -1.88, "0": 0.23, "-1": 4.3, "-2": 10.93, "-3": null}, "formation_energy_with_fermi_level_in_mid_gap_eV": 0.23, "growth_for_these_energies": {"favours_the_defect": "most", "chemical_potentials_from_elements_at_0_K_eV": {"Cr": -9.31, "Sb": -9.6}, "in_equilibrium_with": ["F₂ gas at 1000 K and 1 bar", "solid CrF₄ from the Materials Project", "solid SrCrF₆ from the Materials Project"]}, "unpaired_electrons": {"+1": 0, "0": 1, "-1": 2, "-2": 3}, "capture_of_a_carrier": {"charge_before": -1, "captures": "hole", "zero_phonon_line_eV": 4.07, "relaxation_energy_eV": 1.22, "mean_phonon_energy_meV": 58, "huang_rhys_factor": 21.2, "classical_barrier_to_nonradiative_capture_eV": 1.66, "emission_peak_if_radiative_eV": 2.84, "emission_width_at_300_K_eV": 0.7}}, "ground_state": {"method": "r²SCAN+rVV10", "program": "our DFT code", "energy_above_hull_meV_per_atom": 0, "magnetic_order": "none"}, "notes_on_the_results": {"notes": ["Aligned by the mean electrostatic potential, HSE06's valence-band top lies 1.13 eV below r²SCAN+rVV10's, and its conduction-band bottom 0.50 eV above r²SCAN+rVV10's, whose gap is 5.61 eV with the supercell's settings. These values leave out spin–orbit coupling, which hardly changes the ground state's gap. Unless it is said below, a deep level stays put while those edges move, so its depth changes by that edge's shift.", "The formation energies and levels are from single points in our DFT code with r²SCAN+rVV10, at the same k-point, on the structures that VASP relaxed: the perfect cell's and the defect's at charges of +1, 0, −1, −2 and −3. The elements' energies are our DFT code's too, as the chemical potentials are. The structures, the spins, the orbitals that decide which states count and the relaxation that follows a capture are VASP's. So are r²SCAN's own gap and band edges above, and the energy by which the perfect crystal traps a carrier, which therefore compares only roughly with the energies here.", "At a charge of +1, it has 6 F at 1.69 to 1.78 Å, where Sb had 6 F at 1.85 to 1.95 Å. At a charge of 0, with one unpaired electron and 91% of the atoms' spin on one Cr, it has 6 F at 1.68 to 1.84 Å, where Sb had 6 F at 1.85 to 1.95 Å. At a charge of −1, with two unpaired electrons and 94% of the atoms' spin on one Cr, it has 6 F at 1.72 to 1.92 Å, where Sb had 6 F at 1.85 to 1.95 Å. At a charge of −2, with three unpaired electrons and 96% of the atoms' spin on one Cr, it has 6 F at 1.82 to 2.03 Å, where Sb had 6 F at 1.85 to 1.95 Å.", "At a charge of −1 the defect can capture a hole from the valence-band top, which frees 4.07 eV. The atoms then move, by 4.2 amu^½ Å in mass-weighted distance, and give 1.22 eV to phonons, so the emission peaks at 2.84 eV. Of that relaxation, 0.64 eV is the correction for the cell's size, mostly for the ions' polarisation beyond it. The motion and its forces are only those within the cell. By the forces that set off that motion, the phonons' mean energy is 58 meV, and so the Huang–Rhys factor is 21. That makes the band 0.63 eV wide at half its height in the cold, and 0.70 eV at 300 K. The two states' parabolas cross 1.7 eV up, which is the classical barrier to capture without light. Any error in HSE06's gap passes into these energies. Stiff modes rule the phonons' mean energy, so the Huang–Rhys factor is a lower bound. This isn't the light of a transition within Cr's own d or f shells, which wasn't calculated. The hole is taken from its band's edge, though by this method it first traps itself in this crystal, by 1.61 eV, which would lower the zero-phonon line by as much. In our tests in GaN, this method's emission peaks were 0.15 to 0.9 eV too low.", "At a charge of −1 and −3 at least one starting structure didn't settle, or rearranged the whole cell, and is left out. Where Cr has a partly filled d or f shell, its levels are less sure, since r²SCAN misplaces such a shell.", "F₂ is taken as no richer than at 1000 K and 1 bar, and all else is at 0 K. With the Fermi level less than 1.88 eV above the valence-band top, or near enough to the conduction-band bottom, its energy is below zero, so it would form until it had pushed the Fermi level back.", "The size correction reaches 2.6 eV, so the energy at a charge of −2 and −3 is less sure. By this method, the last electron at a charge of −2 is bound hardly more deeply, if at all, than one that traps itself in the perfect crystal, which gains 1.32 eV with its self-interaction avoided. So it may belong or pass to the host, and that charge may not be stable. Only the nearest neighbours are listed, so longer bonds may be left out. HSE06 often makes so wide a gap too narrow, by a few tenths of an eV or, in the widest, by over 2 eV, so levels may lie further from one edge or both than is given, and one just inside the true gap may be missed. The edges' error also passes into the formation energies of charged states, and of those with a shallow or localised carrier.", "At one or more charges, the potentials at the distant atoms, on which the correction for the supercell's size is aligned, disagree among themselves. So that correction is unusually uncertain there, and the values that it's likeliest to spoil aren't given.", "The remaining notes are on the crystal's structure and ground state.", "The crystal's relaxation moved far from the starting structure."]}, "run_times": {"this_property": ["Our DFT code, r²SCAN single point (15 atoms, 48 k-points): 12 s on 4 vCPUs (AMD EPYC).", "Our DFT code, r²SCAN single point (15 atoms, 216 k-points): 10 s on 16 vCPUs (AMD EPYC).", "Our DFT code, r²SCAN single point with band energies (15 atoms, 48 k-points, bands at 175 k-points): 14 s on 16 vCPUs (AMD EPYC).", "Our DFT code, r²SCAN single point with band energies (15 atoms, 48 k-points, bands at 15 k-points): 13 s on 4 vCPUs (AMD EPYC).", "Our DFT code, HSE06 single point with band energies (15 atoms, 32 k-points, bands at 3 k-points): 63 s on 16 vCPUs (AMD EPYC).", "Our DFT code, r²SCAN single point with band energies (15 atoms, 96 k-points, bands at 4 k-points): 14 s on 4 vCPUs (AMD EPYC).", "Our DFT code, r²SCAN DFPT Γ-point phonons, permittivity and Born charges with their ground state (15 atoms, 48 k-points, further k-points of its own for the field's response): 33 s on 16 vCPUs (Intel Xeon).", "pydefect, finite-size charge corrections, 25 runs: 2 to 3 s each on 4 vCPUs, summing to 52 s.", "Our DFT code, r²SCAN+rVV10 single point, 6 runs (60 atoms, 1 k-point): from 12 s to 77 s (spin-polarised, charged cell) on 4 vCPUs, summing to 5.5 min.", "Our DFT code, r²SCAN+rVV10 single point with band energies (15 atoms, 96 k-points, bands at 4 k-points): 15 s on 4 vCPUs (AMD EPYC).", "Its runs, timed or not, include those on the perfect crystal, and any on an element, but not those behind its hull of competing phases."]}}